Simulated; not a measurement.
{"formula": "Y4RuIr3", "space_group": "P4/mmm", "property": "orbital make-up of the electronic states", "method": {"name": "r²SCAN, with Löwdin's projections of the states", "program": "our DFT code", "known_error": "In our tests on 61 crystals, our DFT code and VASP agreed within 0.05 eV on a centre and 1 point on a share nine times in ten, but another choice of orbitals often changes a share by 10 to 60% of itself, and typically moves a centre by 0.1 eV, or by 0.3 for an early metal's d and 0.7 for a metal's p."}, "notes": ["Our DFT code projects the states on free atoms' orbitals, made orthogonal by Löwdin's method, and our own script averages over energy, so counts and shares are approximate.", "A shell's centre is the mean energy of the middle 80% of its filled states, over all its element's atoms, and its marks are the means around their 10% and 90% points. Its count includes its share of the bonds, so a formally empty shell has one too.", "Energies are from the Fermi level, and states are counted down to −12 eV, or −17 for Y 4d. A shell may have gaps between its marks, so its centre is a mean and needn't be a level. Weight in a distant band can pull a mark far out, and the centre too.", "Densities of states are of both spins, and are converged to about 5%, except beside narrow peaks and in dips. Those at the Fermi level are averaged over about 0.1 eV, so beside a steep edge they take in its tail.", "The rest of the states lies in shells that aren't named, such as most elements' outer s, or in no orbital, as between the atoms. Most metals' empty p shells aren't projected on, so their neighbours' counts and shares take in part of that weight.", "The d shell of Y is wide enough to take in part of the neighbours' states, so its weight in the filled states and at the Fermi level can be too high.", "These states are calculated without spin–orbit coupling, which would split Ir 5d."], "caution": "The crystal's structure or ground state is in some doubt; see the notes after the results.", "values": {"filled_shells": {"Y 4d": {"electrons_per_atom": 2.1, "centre_eV": -2.48, "lower_mark_eV": -4.2, "upper_mark_eV": -0.7}, "Ru 4d": {"electrons_per_atom": 7.5, "centre_eV": -1.41, "lower_mark_eV": -2.7, "upper_mark_eV": -0.6}, "Ir 5d": {"electrons_per_atom": 8.1, "centre_eV": -2.46, "lower_mark_eV": -3.6, "upper_mark_eV": -1.3}}, "states_at_the_fermi_level_per_eV_per_atom": 0.36, "mean_states_per_eV_per_atom_in_ranges_from_the_fermi_level": {"−1.5 to 0 eV": 0.88, "−0.3 to 0 eV": 0.41, "0 to 0.3 eV": 0.33, "0 to 1.5 eV": 0.44}, "shares_at_the_fermi_level_percent": {"Ir 5d": 39, "Y 4d": 26, "Ru 4d": 15, "the rest": 21}, "states_at_the_fermi_level_per_eV_per_atom_of_its_element": {"Y 4d": 0.19, "Ru 4d": 0.42, "Ir 5d": 0.37}}, "structure": {"cell": {"a": 3.414, "c": 13.596}, "sites": [["Y", "2g", 0, 0, 0.1229], ["Y", "2g", 0, 0, 0.3741], ["Ru", "1c", 0.5, 0.5, 0], ["Ir", "1d", 0.5, 0.5, 0.5], ["Ir", "2h", 0.5, 0.5, 0.2496]], "relaxed_in": "r²SCAN", "starting_structure": "a calculated one from the Alexandria database"}, "ground_state": {"method": "r²SCAN", "program": "our DFT code", "energy_above_hull_meV_per_atom": 33, "magnetic_order": "none"}, "notes_on_the_results": {"notes": ["Within 1.5 eV of the Fermi level the density of states, per eV and atom and averaged over about 0.1 eV, is highest (1.32) at the lower end of that range. Within 1.5 eV of the Fermi level it is lowest (0.32) at +0.10 eV.", "The remaining notes are on the crystal's structure and ground state.", "Another structure of this formula, one built by analogy with a form of LiY₄Ir₃, in space group I4/mmm, lies 12 meV per atom below the crystal."]}, "run_times": {"this_property": ["Our DFT code, r²SCAN single point with density of states (8 atoms, 300 k-points, 1,805-point k-mesh for the density of states): 11 s on 16 vCPUs (AMD EPYC)."]}}